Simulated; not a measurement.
{"step": "CH3C(CH2)CH2* → CH3C(CH)CH2* + H*", "face": "Al₃Ta(110)", "about": "Part of a network of reactions for the thermal atomic layer deposition of Al3Ta on itself. The slab was cut from the crystal at rev-vdW-DF2's lattice (a = 3.846, c = 8.550 Å), and is 8.1 Å thick, with its lowest 57% of atoms held and Al outermost. In rev-vdW-DF2 it had the lowest surface energy of 23 endings of 9 low-index faces that aren't polar, each in its smallest cell, at chemical potentials midway between those of the film's equilibria with its two neighbouring solids. In rev-vdW-DF2's tests of this slab with Cl, CO and an adatom, a finer k-mesh than the energies' moved an energy of adsorption by up to 0.01 eV (0.7%), a wider cell (where the site was the same) by 0.01 eV (0.6%), and more held layers by 0.04 eV (2.3%), where the percentages are of those energies' mean size.", "method": "Plane-wave PAW DFT in our DFT code. rev-vdW-DF2 made the structures and vibrations, from starts that learned potentials proposed, and r²SCAN+rVV10, optB88-vdW and RPBE are single points on those structures. optB88-vdW is close kin to rev-vdW-DF2, so their agreement shows little, and RPBE has no dispersion, so it binds large fragments too weakly. A star marks what is adsorbed. Each fragment is alone in its cell on a clean face, where a film that grows is crowded and rough. Energies are electronic, with no zero-point energy unless they say so. The slab is Al66Ta18, with its lowest 48 atoms held, in a cell of 1.40 nm² by 25 Å, with a dipole correction. Its k-mesh is 2×2 shifted for structures and 3×3 for energies, which are extrapolated from a Gaussian smearing of 0.2 eV. Each energy had a search for lower electronic states. rev-vdW-DF2's also tested for a magnet, and the other methods have spin only where it found one. Wavenumbers are with the slab held still, so by the reduced mass the stretch of a bond to one of its atoms is too low, by up to about half where that atom is much the lighter. Reactants and products are each at their lowest found, and apart, from runs that aren't among those timed here. Atoms count as bonded within 1.22 times the sum of their covalent radii plus 0.1 Å, and hollows of different stacking aren't told apart.", "search": "The learned potential PET-MAD began 18 scans and 40 guesses with the bonds half made, and refined the lowest, which it also tried at 24 other places. Another learned potential climbed from 32 copies of the lowest tops. DFT tried 2 of the lowest paths, and a lower one may exist. Moves between sites and conformers are taken to be faster than the step. One calculator jumped between all these structures, which is the likely cause of any warning on its trajectory's energy.", "known_errors": ["Against 15 barriers of small molecules on Ru, Rh, Ir and NiAl, derived from measurements (three are those of functionals that match molecular beams, one of them RPBE), the mean absolute error was 0.41 eV (46% of the mean size) in rev-vdW-DF2, 0.50 (55%) in r²SCAN+rVV10, 0.35 (39%) in optB88-vdW and 0.16 (18%) in RPBE. On average rev-vdW-DF2 put the 7 from the gas 0.56 eV (77%) too low, the 5 splittings on the surface 0.29 eV (31%) too low and the 3 recombinations 0.28 eV (22%) too high. In rev-vdW-DF2, 29 differences between them of over 0.2 eV (0.87 on average) were 58% off, and 86% had the right sign. So rev-vdW-DF2 missed our pass mark (0.2 eV and 25%, with differences under 50% off and 85% right in sign). RPBE met it. Trends between faces are barely tested. No measured case had a halogen, a precursor or a large ligand, or was on Mo or a silicide.", "A random 162 steps were searched again on PET-MAD alone, about three times as hard and from another seed. In rev-vdW-DF2 its top was over 0.1 eV lower (about 14% of a typical barrier) in 24, and that much higher in 11. Only 10 of the lower ones were converged saddles that lead to the products, and those were at most 0.5 eV lower.", "As a test of the program alone, VASP made r²SCAN+rVV10 single points on the same structures for 1099 steps of smaller fragments without spin. Its barriers differed from our DFT code's by a mean 0.004 eV (0.6% of their mean size), and by at most 0.03."], "outcome": "The top is a saddle that was converged on DFT's forces, with a negative curvature along its mode. DFT relaxations from its two sides gave the structures before and after it. Those could stop at 0.05 eV/Å, so either may be a shelf and no true minimum.", "top_above_the_reactants_eV": {"rev-vdW-DF2": 1.43, "r²SCAN+rVV10": 1.52, "optB88-vdW": 1.47, "RPBE": 1.47, "range": "0.09 eV, 6% of their mean size (0.09 eV without RPBE)"}, "reaction_energy_eV": {"rev-vdW-DF2": 1.2, "r²SCAN+rVV10": 1.32, "optB88-vdW": 1.19, "RPBE": 1.27, "range": "0.13 eV, 10% of their mean size (0.13 eV without RPBE)", "signs": "agree"}, "rates": {"about": "By transition-state theory, at kT/h over the highest in free energy of the top and the two sides, with no tunnelling, diffusion or count of equivalent paths. Where two fragments meet, a constant is per site, and is to be multiplied by both coverages. The adsorbate's atoms vibrate harmonically on a rigid slab, with imaginary modes and those under 50 cm⁻¹ raised to that, which understates the entropy of what is loosely bound.", "°C": [200, 300, 400], "forward": {"rev-vdW-DF2_zero_point_change_to_the_top_eV": -0.21, "rev-vdW-DF2_prefactor_over_the_top_at_300_°C_per_s": "7.8e+12", "log10_rate_constant_per_s": {"rev-vdW-DF2": [-0.2, 2.1, 3.8], "r²SCAN+rVV10": [-1.2, 1.3, 3.1], "optB88-vdW": [-0.7, 1.7, 3.5], "RPBE": [-0.6, 1.8, 3.5], "range": [1.0, 0.8, 0.7], "range_without_RPBE": [1.0, 0.8, 0.7]}}, "backward": {"rev-vdW-DF2_zero_point_change_to_the_top_eV": -0.04, "rev-vdW-DF2_prefactor_over_the_top_at_300_°C_per_s": "1.6e+13", "log10_rate_constant_per_s": {"rev-vdW-DF2": [11.1, 11.5, 11.8], "r²SCAN+rVV10": [11.4, 11.8, 12.0], "optB88-vdW": [10.5, 11.0, 11.3], "RPBE": [11.4, 11.7, 12.0], "range": [0.9, 0.8, 0.7], "range_without_RPBE": [0.9, 0.8, 0.7]}}}, "in_rev-vdW-DF2": {"apart": {"CH3C(CH2)CH2*": "C to 1 Al (×2)", "CH3C(CH)CH2*": "C to 2 Al; C to 1 Al", "H*": "H to 2 Al"}, "along_the_path": {"before": {"eV_against_the_top_on_the_structures_mesh": -1.4, "parting_C5–H7_Å": 1.09, "bonded": "C to 1 Al (×2)"}, "top": {"eV_against_the_top_on_the_structures_mesh": 0.0, "parting_C5–H7_Å": 1.52, "bonded": "C to 1 Al (×2); H to 1 Al and 1 Ta"}, "after": {"eV_against_the_top_on_the_structures_mesh": -0.57, "parting_C5–H7_Å": 2.6, "bonded": "C to 1 Al (×2); H to 2 Al and 1 Ta"}}, "at_the_top": {"bonds_to_the_slab_Å": {"C1–Al(s)": [2.09], "C5–Al(s)": [2.0], "H7–Al(s)": [1.93], "H7–Ta(s)": [2.12]}, "own_bonds_Å": {"C1–C4": 1.45, "C4–C5": 1.39, "C4–C8": 1.5}, "bader_charge_e": -1.44, "bader_charges_e": {"C1": -0.55, "C4": 0.01, "C5": -0.67, "C8": 0.02}, "work_function_eV": {"clean": 4.01, "with_it": 4.02}, "d_band_centre_of_the_bonded_atoms_when_clean_eV": 0.47, "largest_move_of_a_slab_atom_Å": 0.23, "wavenumbers_cm-1": "991i 54 94 126 134 219 298 321 442 530 588 647 683 840 880 908 951 978 1020 1052 1106 1281 1340 1400 1416 1426 1468 2875 2934 2964 2969 3002 3025", "structure_Å": "C1 0.00 0.00 2.23; H2 -0.38 1.03 2.18; H3 0.96 -0.01 2.78; C4 -0.98 -0.97 2.68; C5 -2.15 -1.11 1.95; H6 -2.88 -1.85 2.32; H7 -1.57 -1.80 0.73; C8 -0.56 -1.98 3.71; H9 -1.38 -2.66 3.98; H10 -0.17 -1.51 4.62; H11 0.27 -2.59 3.29; Al(s) 0.35 -0.23 0.18; Al(s) -2.53 -0.21 0.21; Ta(s) -1.08 -2.39 -1.25"}}, "notes_on_the_results": {"doubts": ["The minimum just after the top lies 0.34 eV below the products apart, so the way back from there is that much higher."]}, "run_times": ["a search for a fragment's poses with the learned potential PET-MAD (95 atoms): 517 s on 16 vCPUs (AMD EPYC).", "a search for a step's saddles with the learned potential PET-MAD (95 atoms): 1,159 s on 16 vCPUs (AMD EPYC).", "rev-vdW-DF2 search for a saddle and its ends in our DFT code, with the learned potential PET-MAD choosing the steps (95 atoms): 999 s on 16 vCPUs (Intel Xeon).", "rev-vdW-DF2 relaxation of a slab in our DFT code (84 atoms): 35 s on 16 vCPUs (AMD EPYC).", "rev-vdW-DF2 single point on a slab in our DFT code, with a search for lower electronic states, 3 runs (84 to 95 atoms): 18 to 240 s each on 16 vCPUs (AMD EPYC).", "r²SCAN+rVV10 single point on a slab in our DFT code, with a search for lower electronic states, 2 runs (84 to 95 atoms): 125 to 126 s each on 16 vCPUs (AMD EPYC).", "optB88-vdW single point on a slab in our DFT code, with a search for lower electronic states, 2 runs (84 to 95 atoms): 29 to 122 s each on 16 vCPUs (AMD EPYC, Intel Xeon).", "RPBE single point on a slab in our DFT code, with a search for lower electronic states, 2 runs (84 to 95 atoms): 28 to 76 s each on 16 vCPUs (AMD EPYC).", "searches for saddles and their ends with a learned potential, and not DFT (95 atoms): 25 s on one shared H100.", "rev-vdW-DF2 force constants of an adsorbate by finite differences in our DFT code, 2 runs (95 atoms): 457 to 653 s each on 16 vCPUs (AMD EPYC)."]}